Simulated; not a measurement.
{"formula": "Hf2Cr4Ge5", "space_group": "Ibam", "property": "magnetic moments under pressure", "method": {"name": "r²SCAN, from cells of slightly less and more volume with the shape and atoms relaxed, at 0 K", "program": "dft", "known_error": "In our tests of r²SCAN on three strongly magnetic metals, the net moment's fall with pressure was within 12% of the measured one in two of them, but three times too small in YFe₂, and in 29 crystals whose d ln m/d ln V was 1 or more, another meta-GGA found no magnetic order in half, and typically differed by a factor of two in the rest."}, "notes": ["r²SCAN can give V, Cr or Mn moments that are too large, or that the real metal lacks, and may then make it far too soft. In one test, on ten metals in which a third or more of the atoms were of those elements and had at least 1 μB, three bulk moduli were 24 to 43% below the measured ones, and the rest within 18%.", "The values leave out spin–orbit coupling.", "The remaining notes are on the crystal's structure and ground state.", "r²SCAN puts the magnetic metals Cr, Fe and Co too low in energy beside many of their compounds, so one that has been made can seem unstable, most of all where that element is among its competing phases.", "A non-collinear magnetic order, of which none was calculated, may be lower.", "r²SCAN can give a metal moments that are too large, or that the real one lacks, and can choose the wrong order.", "r²SCAN's large moments on Cr made several metals' volumes over 5% too large in our tests."], "caution": "The crystal's structure or ground state is in some doubt; see the notes after the results.", "values": {"log_moment_slope_with_log_volume": 1.57, "hydrostatic_bulk_modulus_GPa": 97.0}, "structure": {"cell": {"a": 7.891, "b": 16.556, "c": 5.294}, "sites": [["Hf", "8j", 0.117, 0.1429, 0], ["Cr", "8g", 0, 0.307, 0.25], ["Cr", "8j", 0.2457, 0.4389, 0], ["Ge", "4a", 0, 0, 0.25], ["Ge", "8j", 0.0819, 0.567, 0], ["Ge", "8j", 0.203, 0.7896, 0]], "relaxed_in": "r²SCAN", "starting_structure": "a calculated one from the Materials Cloud three-dimensional crystals database, as copied in the data set Massive Atomic Diversity"}, "ground_state": {"method": "r²SCAN", "program": "dft", "energy_above_hull_meV_per_atom": 4, "magnetic_order": "antiferromagnetic"}, "notes_on_the_results": {"notes": ["With 2% less and more volume (steps of 0.02 in ln V), and the shape and atoms relaxed, in the same magnetic order, the pressure changes by +2.02 and −1.86 GPa, which is a bulk modulus of 97.0 GPa. Each 1% of volume changes a by 0.29%, b by 0.21% and c by 0.49%.", "The integral of the spin density's size, which is 1.22 μB per atom, changes by −3.28% when squeezed and by +3.01% when stretched, so d ln m/d ln V is 1.57.", "The remaining notes are on the crystal's structure and ground state.", "In its magnetic order, a distortion strains the crystal by up to 0.6% and shifts atoms by up to 0.06 Å, which is averaged out in the structure that is given."]}, "run_times": {"this_property": ["r²SCAN relaxation in a fixed cell, 9 runs (44 atoms, 160 k-points, spin-polarised): from 6.0 min (4 steps) to 12 min (7 steps) on 16 vCPUs (AMD EPYC), summing to 77 min."]}}